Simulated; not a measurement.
{"series": "on bare Mo(110): first L is adsorbed alone; and in this step it breaks at its C–H bond", "what_changes": "the ligand L", "about": "These values are gathered from the members' own records, and the series may have further members that aren't given here. A pair of members is compared in the methods that have both. The methods disagree on it if two put it in opposite orders, each by more than any stated margin, and it's otherwise too close to tell if one is within that margin. Signs are counted likewise. A percentage is null where the mean size is within the margin. Agreement between methods doesn't show that they're right.", "quantities": [{"quantity": "the barrier from the lowest earlier minimum on the surface to the saddle, in eV", "methods_and_checks": ["Plane-wave PAW DFT on slabs in the DFT code, with no zero-point terms. A learned potential proposed the structures, r²SCAN+rVV10 converged them, and any other method is a single point on those. This sort of step passed our check against measurements. Against 3 measured barriers to breaking a C–H bond of an alkyl or of formate, on Cu and Al, with zero-point terms added, r²SCAN+rVV10 was off by 0.17 eV on average (16% of their mean size), and too low in each. On the same structures the error was 0.20 eV (19%) in rev-vdW-DF2, 0.23 eV (22%) in RPBE. Of 2 differences over 0.3 eV between those cases, r²SCAN+rVV10 had the right sign in 2, and was off by 0.21 eV (30%) on average. One reference rests on a desorption peak with an assumed prefactor, and no other bond or metal was checked. RPBE has no dispersion term, so can put a state that dispersion binds, as it does a large adsorbed molecule, far too high. The methods' agreement is therefore also counted without it."], "members": [{"member": "Cp", "r²SCAN+rVV10": 0.88, "rev-vdW-DF2": 0.87, "RPBE": 0.87}, {"member": "Et", "r²SCAN+rVV10": 0.32, "rev-vdW-DF2": 0.29, "RPBE": 0.33}, {"member": "Me", "r²SCAN+rVV10": 0.68, "rev-vdW-DF2": 0.65, "RPBE": 0.69}, {"member": "NMe₂", "r²SCAN+rVV10": 0.6, "rev-vdW-DF2": 0.59, "RPBE": 0.66}, {"member": "OMe", "r²SCAN+rVV10": 0.88, "rev-vdW-DF2": 0.88, "RPBE": 0.98}], "agreement": {"margin": 0.03, "all methods but RPBE": {"on_each_member's_sign": {"agree": 5, "disagree": 0}, "on_each_pair's_order": {"agree": 9, "disagree": 0, "too_close_to_tell": 1}}, "all methods": {"on_each_member's_sign": {"agree": 5, "disagree": 0}, "on_each_pair's_order": {"agree": 8, "disagree": 0, "too_close_to_tell": 2}}, "rev-vdW-DF2 against r²SCAN+rVV10": {"on_each_member's_sign": {"agree": 5, "disagree": 0}, "on_each_pair's_order": {"agree": 9, "disagree": 0, "too_close_to_tell": 1}, "mean_difference": -0.016, "mean_absolute_difference_as_percent_of_the_mean_size": 2.4, "mean_absolute_difference_in_changes_between_members_as_percent_of_their_mean_size": 5.7}, "RPBE against r²SCAN+rVV10": {"on_each_member's_sign": {"agree": 5, "disagree": 0}, "on_each_pair's_order": {"agree": 8, "disagree": 0, "too_close_to_tell": 2}, "mean_difference": 0.034, "mean_absolute_difference_as_percent_of_the_mean_size": 5.7, "mean_absolute_difference_in_changes_between_members_as_percent_of_their_mean_size": 19.3}}}, {"quantity": "the largest rise on the whole way from the reactants to the products, any desorption included, in eV", "methods_and_checks": ["Plane-wave PAW DFT on slabs in the DFT code, with no zero-point terms. A learned potential proposed the structures, r²SCAN+rVV10 converged them, and any other method is a single point on those. This sort of step passed our check against measurements. Against 3 measured barriers to breaking a C–H bond of an alkyl or of formate, on Cu and Al, with zero-point terms added, r²SCAN+rVV10 was off by 0.17 eV on average (16% of their mean size), and too low in each. On the same structures the error was 0.20 eV (19%) in rev-vdW-DF2, 0.23 eV (22%) in RPBE. Of 2 differences over 0.3 eV between those cases, r²SCAN+rVV10 had the right sign in 2, and was off by 0.21 eV (30%) on average. One reference rests on a desorption peak with an assumed prefactor, and no other bond or metal was checked. RPBE has no dispersion term, so can put a state that dispersion binds, as it does a large adsorbed molecule, far too high. The methods' agreement is therefore also counted without it."], "members": [{"member": "Cp", "r²SCAN+rVV10": 0.88, "rev-vdW-DF2": 0.87, "RPBE": 0.87}, {"member": "Et", "r²SCAN+rVV10": 0.32, "rev-vdW-DF2": 0.29, "RPBE": 0.33}, {"member": "Me", "r²SCAN+rVV10": 0.68, "rev-vdW-DF2": 0.65, "RPBE": 0.69}, {"member": "NMe₂", "r²SCAN+rVV10": 0.6, "rev-vdW-DF2": 0.59, "RPBE": 0.66}, {"member": "OMe", "r²SCAN+rVV10": 0.88, "rev-vdW-DF2": 0.88, "RPBE": 0.98}], "agreement": {"margin": 0.03, "all methods but RPBE": {"on_each_member's_sign": {"agree": 5, "disagree": 0}, "on_each_pair's_order": {"agree": 9, "disagree": 0, "too_close_to_tell": 1}}, "all methods": {"on_each_member's_sign": {"agree": 5, "disagree": 0}, "on_each_pair's_order": {"agree": 8, "disagree": 0, "too_close_to_tell": 2}}, "rev-vdW-DF2 against r²SCAN+rVV10": {"on_each_member's_sign": {"agree": 5, "disagree": 0}, "on_each_pair's_order": {"agree": 9, "disagree": 0, "too_close_to_tell": 1}, "mean_difference": -0.016, "mean_absolute_difference_as_percent_of_the_mean_size": 2.4, "mean_absolute_difference_in_changes_between_members_as_percent_of_their_mean_size": 5.7}, "RPBE against r²SCAN+rVV10": {"on_each_member's_sign": {"agree": 5, "disagree": 0}, "on_each_pair's_order": {"agree": 8, "disagree": 0, "too_close_to_tell": 2}, "mean_difference": 0.034, "mean_absolute_difference_as_percent_of_the_mean_size": 5.7, "mean_absolute_difference_in_changes_between_members_as_percent_of_their_mean_size": 19.3}}}, {"quantity": "the reaction energy, in eV", "methods_and_checks": ["Plane-wave PAW DFT on slabs in the DFT code, with no zero-point terms. A learned potential proposed the structures, r²SCAN+rVV10 converged them, and any other method is a single point on those. This sort of step passed our check against measurements. Against 3 measured barriers to breaking a C–H bond of an alkyl or of formate, on Cu and Al, with zero-point terms added, r²SCAN+rVV10 was off by 0.17 eV on average (16% of their mean size), and too low in each. On the same structures the error was 0.20 eV (19%) in rev-vdW-DF2, 0.23 eV (22%) in RPBE. Of 2 differences over 0.3 eV between those cases, r²SCAN+rVV10 had the right sign in 2, and was off by 0.21 eV (30%) on average. One reference rests on a desorption peak with an assumed prefactor, and no other bond or metal was checked. RPBE has no dispersion term, so can put a state that dispersion binds, as it does a large adsorbed molecule, far too high. The methods' agreement is therefore also counted without it."], "members": [{"member": "Cp", "r²SCAN+rVV10": -0.38, "rev-vdW-DF2": -0.27, "RPBE": -0.22}, {"member": "Et", "r²SCAN+rVV10": -0.64, "rev-vdW-DF2": -0.57, "RPBE": -0.44}, {"member": "Me", "r²SCAN+rVV10": -0.35, "rev-vdW-DF2": -0.27, "RPBE": -0.22}, {"member": "NMe₂", "r²SCAN+rVV10": -0.92, "rev-vdW-DF2": -0.81, "RPBE": -0.68}, {"member": "OMe", "r²SCAN+rVV10": -0.34, "rev-vdW-DF2": -0.25, "RPBE": -0.11}], "agreement": {"margin": 0.03, "all methods but RPBE": {"on_each_member's_sign": {"agree": 5, "disagree": 0}, "on_each_pair's_order": {"agree": 7, "disagree": 0, "too_close_to_tell": 3}}, "all methods": {"on_each_member's_sign": {"agree": 5, "disagree": 0}, "on_each_pair's_order": {"agree": 7, "disagree": 0, "too_close_to_tell": 3}}, "rev-vdW-DF2 against r²SCAN+rVV10": {"on_each_member's_sign": {"agree": 5, "disagree": 0}, "on_each_pair's_order": {"agree": 7, "disagree": 0, "too_close_to_tell": 3}, "mean_difference": 0.092, "mean_absolute_difference_as_percent_of_the_mean_size": 17.5, "mean_absolute_difference_in_changes_between_members_as_percent_of_their_mean_size": 7.6}, "RPBE against r²SCAN+rVV10": {"on_each_member's_sign": {"agree": 5, "disagree": 0}, "on_each_pair's_order": {"agree": 8, "disagree": 0, "too_close_to_tell": 2}, "mean_difference": 0.192, "mean_absolute_difference_as_percent_of_the_mean_size": 36.5, "mean_absolute_difference_in_changes_between_members_as_percent_of_their_mean_size": 20.0}}}]}